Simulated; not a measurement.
{"formula": "NaCeP2Se6", "space_group": "P2_1/c", "property": "relaxed structure and ground state", "method": {"name": "rVV10", "program": "VASP 6.6.1", "in_general": "The crystal is relaxed with density functional theory in VASP, a plane-wave PAW code, using rVV10, a nonlocal van der Waals functional, with spin. DFT starts from a learned potential's guess (PET-MAD or PET-OMat) where that lies near the starting structure, and from the starting structure too where the guess goes far. A few collinear magnetic orders are tried wherever a moment survives, and the relaxation keeps the starting symmetry unless such an order lowers it. All this is at 0 K, for perfectly ordered crystals, without zero-point energy, spin–orbit coupling or a Hubbard U. VASP gives the energies, forces and stresses, and our own optimiser moves the atoms and the cell, with the stress corrected for the finite cutoff.", "caveats": ["A partly filled f shell can have several states, which VASP didn't search, so this one may not be the lowest. We haven't tested this functional against measurements on such crystals."]}, "notes": ["Ce's 4f electrons are in the valence. Functionals often place such levels poorly, and we haven't tested rVV10 on them.", "A partly filled f shell can have several states, which VASP didn't search, so this one may not be the lowest. We haven't tested this functional against measurements on such crystals."], "values": {"volume_Å3_per_atom": 26.07, "density_g_per_cm3": 4.45, "formation_energy_eV_per_atom": -0.739, "band_gap_eV": 0.41, "least_direct_gap_eV": 0.41, "magnetic_order": "antiferromagnetic", "net_spin_moment_μB_per_formula_unit": 0.0, "largest_atomic_spin_moment_μB": 0.99}, "structure": {"cell": {"a": 12.25, "b": 7.724, "c": 11.823, "beta": 111.24}, "sites": [["Na", "4e", 0.1403, 0.1055, 0.379], ["Ce", "4e", 0.3455, 0.6066, 0.589], ["P", "4e", 0.1894, 0.6137, 0.2468], ["P", "4e", 0.3161, 0.1012, 0.7463], ["Se", "4e", 0.0781, 0.5003, 0.3389], ["Se", "4e", 0.1118, 0.7083, 0.0554], ["Se", "4e", 0.2003, 0.2033, 0.124], ["Se", "4e", 0.308, 0.6767, 0.8541], ["Se", "4e", 0.4047, 0.2002, 0.9371], ["Se", "4e", 0.4487, 0.524, 0.1797]], "relaxed_in": "rVV10", "starting_structure": "a measured one from the Crystallography Open Database", "before_relaxation": {"space_group": "P2_1/c", "cell": {"a": 12.142, "b": 7.698, "c": 11.74, "beta": 111.55}, "sites": [["Na", "4e", 0.1402, 0.1071, 0.3767], ["Ce", "4e", 0.3431, 0.6059, 0.5885], ["P", "4e", 0.1934, 0.6123, 0.249], ["P", "4e", 0.3186, 0.0991, 0.7478], ["Se", "4e", 0.0863, 0.5017, 0.3432], ["Se", "4e", 0.1132, 0.7015, 0.0594], ["Se", "4e", 0.2031, 0.2074, 0.1269], ["Se", "4e", 0.3101, 0.6794, 0.8541], ["Se", "4e", 0.4062, 0.1951, 0.9365], ["Se", "4e", 0.4485, 0.5257, 0.182]]}}, "measured": ["Measured at an unlisted temperature: a = 12.142 Å, b = 7.698 Å, c = 11.740 Å and β = 111.55° (Aitken et al., Inorganic Chemistry, 2001; COD 4317421). The relaxed volume is 2.2% larger. In the measured cell, the relaxed fractional coordinates put every atom within 0.10 Å of its measured place."], "notes_on_the_results": {"notes": ["Relaxed NaCeP₂Se₆: space group P2_1/c, 40 atoms in the primitive cell, 26.07 Å³ per atom, 4.45 g/cm³", "Neighbours: Na has 8 Se at 3.08 to 3.54 Å. Ce has 9 Se at 3.09 to 3.62 Å. P1 and P2 have 3 Se at 2.21 to 2.26 Å and 1 P at 2.27 Å. Se1 has 1 P at 2.21 Å, 2 Na at 3.08 and 3.14 Å and 1 Ce at 3.62 Å. Se2 and Se3 have 1 P at 2.21 to 2.24 Å, 1 Ce at 3.09 to 3.10 Å and 2 Na at 3.09 to 3.54 Å. Se4 and Se5 have 1 P at 2.24 to 2.25 Å, 1 Na at 3.08 to 3.41 Å and 2 Ce at 3.13 to 3.37 Å. Se6 has 1 P at 2.26 Å and 2 Ce at 3.14 and 3.15 Å. The shortest Na–P distance is 3.76 Å and Ce–P 3.79 Å.", "Formation energy: −0.739 eV per atom, from bcc Na (space group Im-3m), fcc Ce (space group Fm-3m), black P (space group Cmce; measured enthalpies usually start from red P or else from white P, which lies higher) and trigonal Se (space group P3_121).", "Magnetism: antiferromagnetic, with no net moment. Spins are parallel out to 5.22 Å, and opposed in all of the Ce–Ce pairs at 5.77 Å and in all at 6.31 Å. The spins form (001) layers 2.0 to 3.5 Å apart, two up and two down. The pairs that Se bridges at over 140° are Ce–Se–Ce at 6.31 Å (152°), all opposed. The moments within atomic spheres, whose radii are about 0.4 of each atom's shortest bond and so grow with it, are Ce ±0.99 μB.", "This is the lowest state found from nine collinear starts. On the structure relaxed from parallel spins, rougher runs with fewer k-points give the states these energies in meV per Ce, by the share of Ce–Ce pairs that are opposed: this order (none at 5.22 Å, all at 5.77 Å, all at 6.31 Å and none at 8.12 Å), −5.5; all at 5.22 Å, all at 5.77 Å, none at 6.31 Å and none at 8.12 Å, −4.1; all at 5.22 Å, none at 5.77 Å, all at 6.31 Å and none at 8.12 Å, −3.2; parallel, 0. With the full k-points, and relaxed only where that promised a gain, this state lies 9.8 meV per Ce below parallel spins. Relaxing this order promised next to no gain, so its structure is the one to which the parallel start relaxed. The list leaves out further states, from +0.8 up.", "Band gap (rVV10): 0.41 eV, direct, at a point near k = (0.27, 0.22, 0.07). The valence bands are as high at the zone-boundary point k = (0.5, 0, 0), to within 0.01 eV. Here k is in the reciprocal axes of the conventional cell."]}, "run_times": {"this_calculation": ["The learned potential PET-MAD, first guess at the structure, which DFT may not use (40 atoms): 13 s on 4 vCPUs (Intel Xeon).", "VASP, rVV10 single point, 15 runs: from 2.6 min (40 atoms, 12 k-points, light settings) to 3.3 h (80 atoms, 6 k-points, spin-polarised, light settings) on 32 vCPUs, summing to 13 h.", "The learned potential PET-OMat, finite-difference Hessian to precondition DFT's relaxation (40 atoms): 13 s on 4 vCPUs (AMD EPYC).", "VASP, rVV10 relaxation (40 atoms, 12 k-points, spin-polarised, 7 steps): 1.7 h on 32 vCPUs (Intel Xeon).", "VASP, rVV10 single point with band energies, 2 runs (40 atoms, 24 k-points, spin-polarised): 73 min (bands at 96 k-points) and 3.0 h (bands at 140 k-points) on 32 vCPUs.", "Together these used 591 vCPU-hours."]}}